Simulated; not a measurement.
{"material": "amorphous P₁₀Se₆₀Te₃₀", "nominal_atomic_percent": {"P": 10.0, "Se": 60.0, "Te": 30.0}, "how_its_cells_were_made": "A learned potential (a NEP) cooled 6 melts of about 100 atoms (starting temperature 1200 K) at 0.7 K/ps, under 0.3 GPa, and another, PET-MAD, annealed them. VASP, in r²SCAN+rVV10 without spin, then relaxed each glass's atoms and volume at 0 K. The melts were cooled under a load, which was chosen to bring six trial glasses near their measured densities. So fast a quench leaves more disorder than a real glass has, and the composition may really crystallise or unmix.", "cell": "Number 4 of 6. One cell's values scatter about the glass's.", "atoms_in_the_cell": {"P": 10, "Se": 60, "Te": 30}, "structure": {"method": "A learned potential's quench, last relaxed in r²SCAN+rVV10 by our DFT code.", "cubic_cell_side_angstrom": 14.625, "positions_angstrom": {"P": [[4.04, 2.89, 13.52], [9.78, 13.65, 8.52], [5.7, 0.36, 4.25], [3.88, 0.08, 1.01], [2.11, 7.99, 11.13], [6.63, 5.22, 9.95], [12.49, 6.83, 2.65], [1.96, 8.0, 7.84], [6.51, 5.33, 3.5], [2.1, 14.18, 5.18]], "Se": [[8.41, 9.56, 12.59], [8.61, 13.42, 6.54], [10.09, 9.81, 14.28], [0.88, 9.25, 12.63], [0.57, 11.57, 3.92], [13.55, 3.09, 1.06], [2.7, 3.08, 9.74], [8.09, 6.65, 7.18], [8.33, 2.35, 4.96], [5.46, 5.63, 5.56], [0.95, 13.56, 6.99], [13.03, 5.2, 9.96], [4.91, 11.03, 12.89], [1.69, 5.95, 12.06], [3.41, 6.34, 8.27], [8.59, 4.49, 4.0], [8.6, 4.3, 10.47], [5.9, 3.8, 8.56], [2.15, 10.95, 14.08], [11.9, 14.15, 7.87], [2.52, 1.54, 14.59], [4.98, 0.57, 7.25], [0.66, 1.0, 3.94], [0.42, 8.15, 9.48], [11.21, 6.29, 0.82], [7.51, 7.29, 3.07], [11.63, 8.02, 13.89], [7.58, 0.99, 3.16], [12.86, 4.97, 3.61], [11.96, 4.93, 12.04], [5.2, 5.55, 11.65], [9.43, 11.99, 2.98], [10.42, 6.34, 7.59], [6.15, 13.48, 10.16], [3.97, 1.21, 3.01], [11.51, 11.17, 2.47], [2.99, 1.36, 6.32], [3.87, 7.18, 4.71], [5.97, 12.81, 3.63], [8.88, 1.03, 9.23], [14.12, 8.19, 2.17], [13.55, 1.66, 5.34], [3.15, 9.8, 7.7], [14.05, 11.98, 9.38], [11.2, 0.55, 2.37], [2.89, 12.84, 1.44], [14.59, 11.09, 0.43], [7.04, 7.35, 9.16], [5.26, 3.65, 0.68], [10.85, 7.97, 3.8], [0.79, 7.33, 5.98], [0.18, 0.29, 10.62], [14.51, 11.52, 6.13], [5.28, 1.24, 12.58], [8.91, 11.2, 10.97], [12.78, 11.21, 11.17], [5.89, 0.01, 14.53], [4.44, 0.37, 9.62], [13.2, 7.44, 6.88], [0.89, 4.28, 0.59]], "Te": [[2.57, 9.97, 3.59], [6.49, 7.66, 0.42], [13.71, 13.39, 13.9], [6.66, 9.62, 5.46], [10.56, 1.26, 11.13], [7.39, 4.3, 14.06], [1.68, 4.47, 7.88], [0.49, 6.82, 14.29], [3.26, 7.05, 0.66], [11.62, 14.57, 5.21], [10.77, 3.93, 6.87], [5.18, 8.17, 12.35], [5.09, 11.13, 10.36], [12.94, 13.48, 2.09], [0.8, 2.61, 11.46], [9.36, 2.55, 0.28], [1.97, 11.5, 10.02], [11.91, 8.9, 10.54], [4.4, 11.39, 5.19], [2.57, 5.73, 3.0], [12.14, 9.31, 5.51], [9.74, 6.17, 11.91], [13.14, 1.7, 13.57], [12.56, 2.95, 8.86], [5.89, 10.23, 1.34], [9.89, 9.9, 8.98], [9.17, 0.28, 13.38], [8.01, 11.95, 0.82], [7.2, 11.39, 7.49], [1.68, 13.38, 12.11]]}}, "density": {"method": "The volume that VASP's r²SCAN+rVV10 gave after the learned potential's quench.", "known_error": "It was about 4% under the measured density in 32 chalcogenide glasses and films.", "g_per_cm3": 4.71}, "thermal_conductivity": {"method": "Calculated by the harmonic theory of Allen and Feldman, in r²SCAN+rVV10 without spin, by our plane-wave PAW DFT code. That relaxed the cell's atoms again at its volume, to 0.003 eV/Å, and found its force constants by perturbation theory, at 300 eV and Γ. They were interpolated to 4×4×4 wavevectors. The long-ranged forces of the Born charges are left out in this cell, where the filled and empty levels at that k-point, which may be a defect's, lie within 0.5 eV, and the levels there are smeared by 0.05 eV. A mode's diffusivity sums its couplings to the others by the heat flux, and we gave that sum's delta function a Gaussian's standard deviation of 0.33 meV, which is four spacings of the lower half of the modes. The modes have Bose–Einstein statistics, and the structure is frozen at every temperature. Anharmonicity, the long free paths of sound waves, any electrons' heat and a film's interfaces are left out.", "known_error": "It usually reads low, and it failed its check on changes. For about 35 chalcogenide glasses and films at room temperature, it gave a median of about 0.75 of the measured value, and 0.6 to 1.15 for eight in ten. Most bulk selenides read about 0.7, as did Ge₂Sb₂Te₅, the best-measured film, while one laboratory's films and two Te-rich glasses mostly read high. It followed the changes among bulk Ge–Ga–Se glasses, but among like tellurides it did worse than assuming none. Other temperatures are unchecked, and many such glasses soften or crystallise below 600 K.", "at_300_k_w_per_m_k": 0.132, "along_x_y_and_z_at_300_k_w_per_m_k": [0.121, 0.127, 0.147], "by_temperature_w_per_m_k": {"100 K": 0.124, "150 K": 0.129, "200 K": 0.13, "250 K": 0.131, "300 K": 0.132, "400 K": 0.132, "500 K": 0.132, "600 K": 0.132}}, "run_times": ["r²SCAN+rVV10 relaxation, perturbation theory and Allen–Feldman sums in our DFT code (100 atoms): 1,186 s on 16 vCPUs (AMD EPYC)."]}